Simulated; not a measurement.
{"formula": "K3LiIrO4", "space_group": "C2/c", "property": "electric field gradients and quadrupole couplings", "method": {"name": "r²SCAN", "program": "dft", "known_error": "These runs use the DFT code's usual PAW data, as the ground state did."}, "notes": ["The gradients are for atoms at rest. Vzz is the tensor's principal value of largest size. A coupling is the size of eQVzz/h, for the isotope's tabulated quadrupole moment Q (Stone, IAEA, INDC(NDS)-0833, 2021). A site's number counts its element's sites in the structure's order.", "Spin–orbit coupling is left out, which can move the gradients at and beside Ir. In our tests it moved some heavy elements' by next to nothing, and Bi's in Bi₂Se₃ by over half.", "The gradients are those of the magnetic state, whose order, uneven filling of the orbitals or slight distortion can give a site a gradient or an asymmetry that the structure's symmetry forbids. Where it makes a site's atoms differ, the largest is given. An NQR line leaves out the hyperfine field of that order, which would split it.", "The gradient at Ir depends on how its open d shell is filled, which spin–orbit coupling, left out here, can change. In our tests on four salts of Fe with nearly degenerate d orbitals, the splittings were mostly 1.6 to 3 times too large.", "The remaining notes are on the crystal's structure and ground state.", "With spin–orbit coupling a gap in r²SCAN is usually too narrow, so it needn't be nearer the real one than the gap without.", "The magnetic orders were compared without spin–orbit coupling, which is strong on Ir, and can change which is lowest.", "r²SCAN can choose the wrong magnetic order, or give one to a crystal that really has none."], "caution": "The crystal's structure or ground state is in some doubt; see the notes after the results.", "structure": {"cell": {"a": 10.671, "b": 9.657, "c": 5.876, "beta": 104.23}, "sites": [["K", "4e", 0, 0.0953, 0.25], ["K", "8f", 0.1545, 0.4111, 0.4751], ["Li", "4e", 0, 0.7691, 0.25], ["Ir", "4c", 0.25, 0.25, 0], ["O", "8f", 0.0886, 0.3237, 0.0296], ["O", "8f", 0.1575, 0.1381, 0.7436]], "relaxed_in": "r²SCAN", "starting_structure": "a calculated one from the Materials Project"}, "values": {"sites": {"K1": {"Vzz_1e21_V_per_m2": -1.82, "asymmetry": 0.57, "isotope": "39K", "quadrupole_coupling_size_MHz": 2.66, "highest_NQR_line_MHz": 1.4}, "K2": {"Vzz_1e21_V_per_m2": 1.95, "asymmetry": 0.56, "isotope": "39K", "quadrupole_coupling_size_MHz": 2.84, "highest_NQR_line_MHz": 1.49}, "Li": {"Vzz_1e21_V_per_m2": -0.103, "asymmetry": 0.67, "isotope": "7Li", "quadrupole_coupling_size_MHz": 0.099, "highest_NQR_line_MHz": 0.053}, "Ir": {"Vzz_1e21_V_per_m2": 52.5, "asymmetry": 0.1, "Vzz_axis": "at 90° to its shortest bond (to O)", "isotope": "191Ir", "quadrupole_coupling_size_MHz": 1036, "highest_NQR_line_MHz": 519}, "O1": {"Vzz_1e21_V_per_m2": -6.67, "asymmetry": 0.18, "isotope": "17O", "quadrupole_coupling_size_MHz": 4.13, "highest_NQR_line_MHz": 1.23}, "O2": {"Vzz_1e21_V_per_m2": -6.93, "asymmetry": 0.2, "isotope": "17O", "quadrupole_coupling_size_MHz": 4.29, "highest_NQR_line_MHz": 1.28}}}, "ground_state": {"method": "r²SCAN", "program": "dft", "energy_above_hull_meV_per_atom": 0, "magnetic_order": "antiferromagnetic"}, "notes_on_the_results": {"notes": ["Among the atoms of Ir, Vzz lies along 2 different directions.", "By Löwdin's projections in the DFT code, Ir's d orbitals hold 7.01 electrons, and dxy + dx²−y² − (dxz + dyz)/2 − dz² is −0.78, with z along the axis of Vzz. These counts move charge from anions to cations, so they compare only between sites with like neighbours, and to about 0.03 electron. A positive imbalance makes Vzz more positive, but uneven p orbitals, which aren't counted, often outweigh it.", "The gradient at Ir is less sure than the known error says.", "The remaining notes are on the crystal's structure and ground state.", "The ground state's band edges weren't searched for again with spin–orbit coupling, so its gap with that may be too wide.", "Without a U, the gap in r²SCAN of a compound with moments on an open d shell can be several times too narrow."]}, "run_times": {"this_property": ["r²SCAN single point with electric field gradients (36 atoms, 72 k-points, spin-polarised): 53 s on 16 vCPUs (Intel Xeon).", "r²SCAN single point (36 atoms, 72 k-points, spin-polarised): 42 s on 16 vCPUs (AMD EPYC).", "Together these used 25 vCPU-minutes."]}}